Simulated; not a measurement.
{"formula": "Li4ICl3", "space_group": "Pmn2_1", "property": "spin–orbit splittings at the band edges", "method": {"name": "r²SCAN with spin–orbit coupling", "program": "dft", "known_error": "In our tests on 11 semiconductors with no atom heavier than tellurium, r²SCAN's split-off energies were typically 5% under the measured ones (in Carrier and Wei, arXiv:cond-mat/0403409), while its gaps are usually too narrow, and its spin splittings have had only one test against measurement (Sakano et al., arXiv:1205.3005)."}, "notes": ["The bands, and so the gap, were made self-consistent with spin–orbit coupling, with no atom moved.", "The remaining notes are on the crystal's structure and ground state.", "The gap of a halide in r²SCAN is typically 25 to 35% too narrow, by our tests.", "With spin–orbit coupling a gap in r²SCAN is usually too narrow, so it needn't be nearer the real one than the gap without."], "caution": "The crystal's structure or ground state is in some doubt; see the notes after the results.", "values": {"r²SCAN_gap_without_the_coupling_eV": 5.61, "r²SCAN_gap_with_the_coupling_eV": 5.44, "valence_top_at": "Γ", "conduction_bottom_at": "Γ", "valence_spin_splitting_meV": 0, "valence_spin_splitting_coefficient_α_eV_Å": "under 0.05", "conduction_spin_splitting_meV": 0, "conduction_spin_splitting_coefficient_α_eV_Å": "under 0.05"}, "structure": {"cell": {"a": 8.124, "b": 7.049, "c": 6.48}, "sites": [["Li", "2a", 0, 0.1546, 0], ["Li", "2a", 0, 0.788, 0.4286], ["Li", "4b", 0.2274, 0.6499, 0.9261], ["I", "2a", 0, 0.1585, 0.5633], ["Cl", "2a", 0, 0.8149, 0.063], ["Cl", "4b", 0.2483, 0.339, 0.0616]], "relaxed_in": "r²SCAN", "starting_structure": "a calculated one from the Alexandria database"}, "ground_state": {"method": "r²SCAN", "program": "dft", "energy_above_hull_meV_per_atom": 14, "magnetic_order": "none"}, "notes_on_the_results": {"notes": ["Without the coupling, neither edge is a threefold level that lies clear of the other bands, so no split-off energy is given.", "Spins at the valence edge: the band's two branches lie within 1 meV of each other. Near Γ they have no splitting that is linear in k, or one with a coefficient under 0.05 eV Å. The fit gives about 0.027, which is too small to be resolved here.", "Spins at the conduction edge: the band's two branches lie within 1 meV of each other. Near Γ they have no splitting that is linear in k, or one with a coefficient under 0.05 eV Å. The fit gives about 0.005, which is too small to be resolved here.", "The remaining notes are on the crystal's structure and ground state.", "The competing phase LiI in space group P6_3mc has its ions in tetrahedra, and isn't the usual form, which is rock salt."]}, "run_times": {"this_property": ["r²SCAN+SOC single point with band energies (16 atoms, 36 k-points, with a search for the band edges over many further k-points): 27 s on 16 vCPUs (AMD EPYC)."]}}